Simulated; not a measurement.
{"formula": "Rb2HfBr2Cl4", "space_group": "I4/mmm", "property": "effective masses", "method": {"name": "r²SCAN+rVV10 without spin–orbit coupling or phonons, as the bare bands' conductivity masses, averaged over each edge's carriers at 300 K", "program": "The DFT code and BoltzTraP2 26.3.1", "known_error": "In our tests against HSE06 with spin–orbit coupling, r²SCAN's mean masses were 8% off for the electrons of 12 semiconductors and 13% off for the holes of nine, which were mostly too light."}, "notes": ["A carrier's mass is the harmonic mean over directions.", "The distance to the next band is the least at one k-point, among the states within 0.1 eV of the edge.", "The remaining notes are on the crystal's structure and ground state.", "The gap of a halide in r²SCAN+rVV10 is typically 25 to 35% too narrow, by our tests.", "With spin–orbit coupling a gap in r²SCAN+rVV10 is usually too narrow, so it needn't be nearer the real one than the gap without."], "structure": {"cell": {"a": 7.198, "c": 10.32}, "sites": [["Rb", "4d", 0, 0.5, 0.25], ["Hf", "2a", 0, 0, 0], ["Br", "4e", 0, 0, 0.2533], ["Cl", "8h", 0.2401, 0.2401, 0]], "relaxed_in": "r²SCAN+rVV10", "starting_structure": "a calculated one, made by putting other elements into a structure from the Materials Project or the Crystallography Open Database and relaxing it with the learned potential PET-OMat"}, "values": {"electron_mass_mₑ": 1.7, "electron_masses_by_direction_mₑ": {"in the ab plane": 2.4, "along c": 1.1}, "electron_density_of_states_mass_mₑ": 5.4, "effective_density_of_conduction_states_at_300_K_per_cm3": 3.1e+20, "conduction_bottom_at": "Γ", "distance_to_the_next_conduction_band_eV": 0.0, "hole_mass_mₑ": 1.6, "hole_masses_by_direction_mₑ": {"in the ab plane": 2.5, "along c": 0.97}, "hole_density_of_states_mass_mₑ": 4.0, "effective_density_of_valence_states_at_300_K_per_cm3": 2e+20, "valence_top_at": "Γ", "distance_to_the_next_valence_band_eV": 0.0}, "ground_state": {"method": "r²SCAN+rVV10", "program": "dft", "energy_above_hull_meV_per_atom": 3, "magnetic_order": "none"}, "notes_on_the_results": {"notes": ["Two bands meet at the conduction bottom, to within 5 meV.", "Two bands meet at the valence top, to within 5 meV.", "The remaining notes are on the crystal's structure and ground state.", "The crystal's relaxation began in space group Fmmm with 9 atoms in the primitive cell, and ended within 0.03 Å of the higher symmetry of space group I4/mmm."]}, "run_times": {"this_property": ["r²SCAN+rVV10 single point with band energies, 2 runs (9 atoms, 4×4×4 k-mesh): 6 s (bands at 1 k-point) and 11 s (bands at 46 k-points) on 4 vCPUs (AMD EPYC).", "r²SCAN+rVV10 single point with band energies, 4 runs (9 atoms, 4×4×4 k-mesh): from 6 s (bands at 259 k-points) to 15 s (bands at 320 k-points) on 16 vCPUs, summing to 46 s.", "BoltzTraP2, band interpolation and Boltzmann transport (9 atoms, 9 bands, 539 irreducible k-points): 6 s on 4 vCPUs (AMD EPYC).", "Together these used 14 vCPU-minutes."]}}